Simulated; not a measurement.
{"formula": "Zn4MnTe5", "space_group": "P3m1", "property": "effective masses", "method": {"name": "r²SCAN+rVV10 without spin–orbit coupling or phonons, as the bare bands' conductivity masses, averaged over each edge's carriers at 300 K", "program": "The DFT code and BoltzTraP2 26.3.1"}, "notes": ["A carrier's mass is the harmonic mean over directions.", "The distance to the next band is the least at one k-point, among the states within 0.1 eV of the edge.", "The masses are averaged over magnetic domains.", "Spin–orbit coupling on its heavy atoms can change the masses markedly.", "The moments are held in their order, which a real crystal may have lost at 300 K. Another order, even of nearly the same energy, can halve or double a heavy mass.", "Values are capped at 50 mₑ. A heavier mass is only rough, and the interpolation's noise can make it far too light.", "The remaining notes are on the crystal's structure and ground state.", "A non-collinear magnetic order, of which none was calculated, may be lower.", "Without a U, the gap in r²SCAN+rVV10 of a compound with moments on an open d shell can be several times too narrow.", "With spin–orbit coupling a gap in r²SCAN+rVV10 is usually too narrow, so it needn't be nearer the real one than the gap without.", "r²SCAN+rVV10 can choose the wrong magnetic order, or give one to a crystal that really has none."], "caution": "Some of these results are doubtful; see the notes after them.", "values": {"electron_mass_mₑ": 4.5, "electron_masses_by_direction_mₑ": {"in the ab plane": 3.1, "along c": 44}, "electron_density_of_states_mass_mₑ": 2.8, "effective_density_of_conduction_states_at_300_K_per_cm3": 1.2e+20, "distance_to_the_next_conduction_band_of_its_spin_eV": 0.02, "hole_mass_mₑ": 0.77, "hole_masses_by_direction_mₑ": {"in the ab plane": 0.51, "along c": "over 50"}, "hole_density_of_states_mass_mₑ": 1.1, "effective_density_of_valence_states_at_300_K_per_cm3": 2.7e+19, "distance_to_the_next_valence_band_of_its_spin_eV": 0.07}, "structure": {"cell": {"a": 4.305, "c": 35.714}, "sites": [["Zn", "1a", 0, 0, 0], ["Zn", "1a", 0, 0, 0.1973], ["Zn", "1a", 0, 0, 0.3947], ["Zn", "1a", 0, 0, 0.5921], ["Zn", "1a", 0, 0, 0.7961], ["Zn", "1b", "1/3", "2/3", 0.0986], ["Zn", "1b", "1/3", "2/3", 0.296], ["Zn", "1b", "1/3", "2/3", 0.4934], ["Mn", "1b", "1/3", "2/3", 0.6933], ["Mn", "1b", "1/3", "2/3", 0.8972], ["Te", "1a", 0, 0, 0.1234], ["Te", "1a", 0, 0, 0.3208], ["Te", "1a", 0, 0, 0.5182], ["Te", "1a", 0, 0, 0.7222], ["Te", "1a", 0, 0, 0.9261], ["Te", "1b", "1/3", "2/3", 0.0246], ["Te", "1b", "1/3", "2/3", 0.2221], ["Te", "1b", "1/3", "2/3", 0.4195], ["Te", "1b", "1/3", "2/3", 0.6173], ["Te", "1b", "1/3", "2/3", 0.8212]], "relaxed_in": "r²SCAN+rVV10", "starting_structure": "a calculated one from the Alexandria database"}, "ground_state": {"method": "r²SCAN+rVV10", "program": "dft", "energy_above_hull_meV_per_atom": 16, "magnetic_order": "antiferromagnetic"}, "notes_on_the_results": {"notes": ["Holes: 0.51 mₑ in the ab plane and 170 along c, with a harmonic mean of 0.77. Their density-of-states mass, with all bands and valleys, is 1.05 mₑ. At the edge's own wavevector, the next band of its spin lies 0.14 eV lower. Among the states within 0.1 eV of the edge, that vertical distance falls to about 0.07 eV.", "HSE06 puts a band edge in another valley, so the masses may differ from these.", "The magnetic cell is twice as large as the crystal's primitive cell. That folds the bands, so the next band can be the same one, brought from another wavevector.", "The remaining notes are on the crystal's structure and ground state.", "In its magnetic order, a distortion strains the crystal by up to 0.2% and shifts atoms by up to 0.01 Å, which is averaged out in the structure that is given.", "The ground state's band edges weren't searched for again with spin–orbit coupling, so its gap with that may be too wide."], "on_the_method": {"known_error": "We have no test on magnets or on bands as narrow as its electrons', whose masses depend strongly on the functional, and whose real carriers often hop as small polarons."}}, "run_times": {"this_property": ["r²SCAN+rVV10 single point with band energies, 8 runs (40 atoms, 45 k-points, spin-polarised): from 1.8 min (bands at 18 k-points) to 19 min (bands at 160 k-points) on 16 vCPUs, summing to 93 min.", "BoltzTraP2, band interpolation and Boltzmann transport (40 atoms, 34 bands, 528 irreducible k-points): 11 s on 4 vCPUs (Intel Xeon).", "Together these used 25 vCPU-hours."]}}